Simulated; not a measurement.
{"material": "Hf0.5Zr0.5O2 with Zn on 6.25% of the cation sites and compensating vacancies on 3.12% of the O sites, stress-free", "wanted": "its permittivity, stiffness and piezoelectric constants", "series": ["Hf0.5Zr0.5O2 with 2 X on cation sites and 2 anion vacancies, in a cell of 32 formula units, stress-free: the element X changes", "Hf0.5Zr0.5O2 with n Zn on cation sites and n anion vacancies, in a cell of 32 formula units, stress-free: the number n changes", "Fluorite oxides with 2 Zn on cation sites and 2 anion vacancies, in a cell of 32 formula units, stress-free: the host changes"], "method": "Plane-wave PAW DFT in our DFT code, at 0 K, in a neutral periodic cell of 32 formula units, Hf15Zr15Zn2O62, with a smooth cutoff centred at 570 eV (510 in HSE06). Structures were searched with the learned potential PET-MAD, and relaxed on the forces of r²SCAN+rVV10. The cations are in one fixed quasi-random arrangement. Vacancies and guest anions are on the lowest sites that a search of each stress-free phase found. The search for the tetragonal phase leans against forms in which Hf and Zr lose their eighth bond, so such a form can lie lower. The cell's edges are relaxed and its angles held, but for the monoclinic one. Values in r²SCAN, PBEsol, LDA and HSE06 are each relaxed again in that functional, on its own lattice. Gaps are between the last filled and the first empty level on four k-points that include Γ, after a search for lower electronic states. Optical permittivities and Born charges are by perturbation theory, on k-points that our DFT code refines. The ions' harmonic response, the stiffness and the Berry phases are by finite differences on the k-point (¼, ¼, ¼), and in HSE06 on those four points.", "definitions": "Permittivities are relative and at fixed strain, stiffnesses are at fixed field, and piezoelectric constants are the proper ones. All are those of one domain, with no part from moving walls, hopping defects or a change of phase. Axes 1, 2 and 3 are x, y and z, which lie along or near each cell's a, b and c. In the polar phase a is the long axis, and c points along the polarisation as counted from the fluorite structure. The tetragonal phase has a cell like the fluorite's, and its fourfold axis is that of its largest shift, which is usually a. d33f is along c, with the plane across it clamped. A mean is a third of the trace. The effective polar frequency is that at which one vibration with all the Born charges' strength would give the ions' part of the permittivity. The shifts are means along axis 3, for a field or a strain along it, and linearity is tested only there. Coordinations are Hoppe's effective ones.", "known_errors": ["Mean errors of r²SCAN+rVV10 against measurements at room temperature, with marks that were set beforehand: monoclinic and polar fluorites' static permittivity, 17% on 4 values (mark 25%); bulk yttria-stabilised zirconia's static permittivity, 21% on 4 values (mark 20%) and 44% on 1 change with doping, which misses; doped tetragonal and cubic films' static permittivity, 41% on 6 values (mark 25%), which misses; yttria-stabilised zirconia's optical permittivity, 9% on 1 value (mark 10%).", "For HfO2 and its alloys alone, the sizes were off by these amounts: static permittivity −31 to +145% (8 values).", "For ZrO2 and its alloys alone, the sizes were off by these amounts: static permittivity −11 to +27% (6 values); optical permittivity +9% (1 value).", "Laboratories differ by up to about half on these permittivities. Stiffnesses, piezoelectric constants, strained films and uncompensated vacancies weren't checked against measurements.", "Against denser k-meshes, in one or two doped cells, the semilocal permittivities, stiffnesses and e33 moved by 0.2% at most, and the shears' e by under 2%, but the one k-point splits tetragonal HfO2's two equal principal values by up to 6%.", "In 16 polar cells VASP, along our DFT code's patterns of shifts, differed on average by 2.9% in the ions' part of ε33, 3.7% in e33 and 0.6% in C33.", "In 3 doped hafnias, the standard deviation between two or three quasi-random arrangements was 0 to 2% in the monoclinic phase's mean static permittivity, 1 to 5% in the polar one's, 18 to 39% in the tetragonal one's and 7 to 43% in e33.", "In 5 doped zirconias, the standard deviation between two or three quasi-random arrangements was 0 to 1% in the monoclinic phase's mean static permittivity, 1 to 10% in the polar one's, 2 to 7% in the tetragonal one's and 3 to 32% in e33."], "phases": {"polar orthorhombic (Pca2₁)": {"mean_static_permittivity": {"r²SCAN+rVV10": 23.4, "r²SCAN": 24.0, "PBEsol": 24.6, "LDA": 23.6, "HSE06": 23.0}, "static_permittivity_11_22_33": {"r²SCAN+rVV10": [20.2, 23.9, 26.1], "r²SCAN": [20.6, 24.7, 26.5], "PBEsol": [21.4, 25.7, 26.8], "LDA": [20.5, 24.3, 26.1], "HSE06": [19.9, 23.7, 25.4]}, "mean_optical_permittivity": {"r²SCAN+rVV10": 4.81, "r²SCAN": 4.79, "PBEsol": 5.24, "LDA": 5.24, "HSE06": 4.46}, "e33_C_per_m2": {"r²SCAN+rVV10": -0.93, "r²SCAN": -0.84, "PBEsol": -0.91, "LDA": -1.0, "HSE06": -0.82}, "e31_C_per_m2": {"r²SCAN+rVV10": -0.89, "r²SCAN": -1.23, "PBEsol": -0.93, "LDA": -0.41, "HSE06": -1.29}, "e32_C_per_m2": {"r²SCAN+rVV10": -1.28, "r²SCAN": -1.28, "PBEsol": -1.23, "LDA": -1.16, "HSE06": -1.23}, "e15_C_per_m2": {"r²SCAN+rVV10": 0.0, "r²SCAN": -0.07, "PBEsol": -0.01, "LDA": 0.11, "HSE06": -0.09}, "e24_C_per_m2": {"r²SCAN+rVV10": 0.73, "r²SCAN": 0.7, "PBEsol": 0.75, "LDA": 0.84, "HSE06": 0.63}, "d33_pm_per_V": {"r²SCAN+rVV10": -1.2, "r²SCAN": -0.7, "PBEsol": -1.2, "LDA": -1.8, "HSE06": -0.7}, "d31_pm_per_V": {"r²SCAN+rVV10": -1.1, "r²SCAN": -2.6, "PBEsol": -1.4, "LDA": 0.7, "HSE06": -2.9}, "d32_pm_per_V": {"r²SCAN+rVV10": -2.5, "r²SCAN": -2.3, "PBEsol": -2.5, "LDA": -2.6, "HSE06": -2.0}, "d15_pm_per_V": {"r²SCAN+rVV10": 0.2, "r²SCAN": -0.9, "PBEsol": -0.1, "LDA": 1.7, "HSE06": -1.2}, "d24_pm_per_V": {"r²SCAN+rVV10": 9.9, "r²SCAN": 9.5, "PBEsol": 10.8, "LDA": 12.2, "HSE06": 8.1}, "d33f_pm_per_V": {"r²SCAN+rVV10": -2.37, "r²SCAN": -2.15, "PBEsol": -2.43, "LDA": -2.53, "HSE06": -2.05}, "C11_C22_C33_GPa": {"r²SCAN+rVV10": [348, 378, 389], "r²SCAN": [332, 374, 388], "PBEsol": [334, 360, 371], "LDA": [359, 381, 388], "HSE06": [330, 383, 395]}, "C23_C13_C12_GPa": {"r²SCAN+rVV10": [131, 110, 141], "r²SCAN": [128, 103, 131], "PBEsol": [127, 109, 136], "LDA": [137, 123, 153], "HSE06": [129, 100, 128]}, "C44_C55_C66_GPa": {"r²SCAN+rVV10": [74, 76, 102], "r²SCAN": [74, 72, 99], "PBEsol": [69, 72, 97], "LDA": [70, 77, 103], "HSE06": [77, 71, 99]}, "Hill_bulk_and_shear_moduli_GPa": {"r²SCAN+rVV10": [208, 97], "r²SCAN": [201, 95], "PBEsol": [201, 91], "LDA": [216, 95], "HSE06": [201, 97]}, "gap_eV": {"r²SCAN+rVV10": 4.03, "r²SCAN": 4.09, "PBEsol": 3.6, "LDA": 3.59, "HSE06": 5.25}, "lattice_constants_A": {"r²SCAN+rVV10": [5.225, 5.044, 5.079], "r²SCAN": [5.242, 5.055, 5.094], "PBEsol": [5.219, 5.038, 5.073], "LDA": [5.171, 5.0, 5.032], "HSE06": [5.234, 5.051, 5.087]}, "what_explains_them_in_r²SCAN+rVV10": {"volume_per_cation_site_A3": 33.47, "density_g_per_cm3": 8.014, "by_element": {"Zn": {"coordination": 4.8, "bond_A": 2.065, "bader_charge_e": 1.37, "mean_born_charge_e": 2.43, "shift_against_O_pm_per_MV_per_cm": 1.03, "shift_against_O_pm_per_percent_of_strain": -1.35}, "Hf": {"coordination": 6.6, "bond_A": 2.123, "bader_charge_e": 2.72, "mean_born_charge_e": 5.19, "shift_against_O_pm_per_MV_per_cm": 0.87, "shift_against_O_pm_per_percent_of_strain": -0.76}, "Zr": {"coordination": 6.6, "bond_A": 2.141, "bader_charge_e": 2.69, "mean_born_charge_e": 5.3, "shift_against_O_pm_per_MV_per_cm": 0.92, "shift_against_O_pm_per_percent_of_strain": -0.72}, "O": {"coordination": 3.4, "bond_A": 2.128, "bader_charge_e": -1.35, "mean_born_charge_e": -2.61}}, "largest_shear_stress_that_the_held_shape_leaves_GPa": 1.4, "anions'_mean_polar_shift_A": 0.243, "vacancies'_and_guest_anions'_sites": [{"what": "anion vacancy", "bonded_sites": ["Hf", "Zn", "Zr"], "nearest_dopant_A": 2.2, "nearest_vacancy_A": 3.0}, {"what": "anion vacancy", "bonded_sites": ["Hf", "Zn", "Zr"], "nearest_dopant_A": 2.0, "nearest_vacancy_A": 3.0}], "effective_polar_frequency_per_cm": 298, "ions'_part_of_the_permittivity_33": {"linear": 21.3, "between fields of ±1 MV/cm": 21.3}, "with_the_ions_clamped": {"e33_C_per_m2": 0.55, "C33_GPa": 436}, "ions'_part_of_e33_C_per_m2": {"linear": -1.48, "between strains of ±0.5%": -1.48}}}, "tetragonal (P4₂/nmc)": {"mean_static_permittivity": {"r²SCAN+rVV10": 40.5, "r²SCAN": 47.9, "PBEsol": 43.4, "LDA": 36.6, "HSE06": 43.1}, "static_permittivity's_principal_values": {"r²SCAN+rVV10": [20.0, 39.3, 62.1], "r²SCAN": [20.1, 41.6, 81.9], "PBEsol": [21.4, 43.1, 65.7], "LDA": [21.5, 39.9, 48.4], "HSE06": [19.9, 40.4, 68.9]}, "mean_optical_permittivity": {"r²SCAN+rVV10": 4.84, "r²SCAN": 4.81, "PBEsol": 5.27, "LDA": 5.29, "HSE06": 4.5}, "Hill_bulk_and_shear_moduli_GPa": {"r²SCAN+rVV10": [197, 68]}, "gap_eV": {"r²SCAN+rVV10": 4.46, "r²SCAN": 4.52, "PBEsol": 3.99, "LDA": 3.94, "HSE06": 5.74}, "lattice_constants_A": {"r²SCAN+rVV10": [5.158, 5.071, 5.064], "r²SCAN": [5.18, 5.083, 5.076], "PBEsol": [5.149, 5.066, 5.059], "LDA": [5.091, 5.025, 5.018], "HSE06": [5.167, 5.077, 5.07]}, "share_of_Hf_and_Zr_with_eight_bonds_of_those_that_vacancies_allow": {"r²SCAN+rVV10": 0.8, "r²SCAN": 0.8, "PBEsol": 0.84, "LDA": 0.84, "HSE06": 0.84}, "what_explains_them_in_r²SCAN+rVV10": {"volume_per_cation_site_A3": 33.11, "density_g_per_cm3": 8.1, "by_element": {"Zn": {"coordination": 4.3, "bond_A": 2.025, "bader_charge_e": 1.38, "mean_born_charge_e": 2.41, "shift_against_O_pm_per_MV_per_cm": 1.62}, "Hf": {"coordination": 6.5, "bond_A": 2.128, "bader_charge_e": 2.73, "mean_born_charge_e": 5.22, "shift_against_O_pm_per_MV_per_cm": 2.01}, "Zr": {"coordination": 6.8, "bond_A": 2.155, "bader_charge_e": 2.69, "mean_born_charge_e": 5.33, "shift_against_O_pm_per_MV_per_cm": 2.02}, "O": {"coordination": 3.4, "bond_A": 2.138, "bader_charge_e": -1.36, "mean_born_charge_e": -2.63}}, "largest_shear_stress_that_the_held_shape_leaves_GPa": 1.2, "anions'_mean_tetragonal_shift_along_a_b_c_A": [0.25, 0.0, 0.03], "vacancies'_and_guest_anions'_sites": [{"what": "anion vacancy", "bonded_sites": ["Hf", "Zn", "Zr", "Zr"], "nearest_dopant_A": 2.1, "nearest_vacancy_A": 5.7}, {"what": "anion vacancy", "bonded_sites": ["Hf", "Hf", "Zn", "Zr"], "nearest_dopant_A": 2.1, "nearest_vacancy_A": 5.7}], "effective_polar_frequency_per_cm": 215, "ions'_part_of_the_permittivity_33": {"linear": 47.1, "between fields of ±1 MV/cm": 47.5}}}, "monoclinic (P2₁/c)": {"mean_static_permittivity": {"r²SCAN+rVV10": 18.0, "r²SCAN": 18.4, "PBEsol": 18.9, "LDA": 18.0, "HSE06": 17.7}, "static_permittivity's_principal_values": {"r²SCAN+rVV10": [15.2, 18.8, 19.8], "r²SCAN": [15.6, 19.2, 20.3], "PBEsol": [16.0, 19.8, 20.9], "LDA": [15.2, 18.8, 19.9], "HSE06": [15.3, 18.4, 19.4]}, "mean_optical_permittivity": {"r²SCAN+rVV10": 4.64, "r²SCAN": 4.61, "PBEsol": 5.03, "LDA": 5.04, "HSE06": 4.3}, "Hill_bulk_and_shear_moduli_GPa": {"r²SCAN+rVV10": [182, 90]}, "gap_eV": {"r²SCAN+rVV10": 3.88, "r²SCAN": 3.96, "PBEsol": 3.51, "LDA": 3.43, "HSE06": 5.13}, "lattice_constants_A": {"r²SCAN+rVV10": [5.279, 5.12, 5.185], "r²SCAN": [5.309, 5.142, 5.186], "PBEsol": [5.284, 5.121, 5.175], "LDA": [5.229, 5.076, 5.141], "HSE06": [5.309, 5.146, 5.171]}, "what_explains_them_in_r²SCAN+rVV10": {"angles_deg": [90.0, 90.0, 99.4], "volume_per_cation_site_A3": 34.57, "density_g_per_cm3": 7.757, "by_element": {"Zn": {"coordination": 5.1, "bond_A": 2.073, "bader_charge_e": 1.37, "mean_born_charge_e": 2.42, "shift_against_O_pm_per_MV_per_cm": 0.72}, "Hf": {"coordination": 6.6, "bond_A": 2.124, "bader_charge_e": 2.72, "mean_born_charge_e": 5.13, "shift_against_O_pm_per_MV_per_cm": 0.53}, "Zr": {"coordination": 6.5, "bond_A": 2.13, "bader_charge_e": 2.68, "mean_born_charge_e": 5.19, "shift_against_O_pm_per_MV_per_cm": 0.53}, "O": {"coordination": 3.4, "bond_A": 2.125, "bader_charge_e": -1.35, "mean_born_charge_e": -2.57}}, "largest_shear_stress_that_the_held_shape_leaves_GPa": 0.5, "vacancies'_and_guest_anions'_sites": [{"what": "anion vacancy", "bonded_sites": ["Hf", "Zn", "Zr"], "nearest_dopant_A": 2.1, "nearest_vacancy_A": 2.8}, {"what": "anion vacancy", "bonded_sites": ["Hf", "Zn", "Zr"], "nearest_dopant_A": 2.0, "nearest_vacancy_A": 2.8}], "effective_polar_frequency_per_cm": 345, "ions'_part_of_the_permittivity_33": {"linear": 14.2, "between fields of ±1 MV/cm": 14.2}}}}, "changes": {"from": "Hf0.5Zr0.5O2, stress-free", "the polar phase's mean static permittivity": {"r²SCAN+rVV10": 0.5, "r²SCAN": 0.4, "PBEsol": 0.4, "LDA": 0.9, "HSE06": 0.3, "methods_agree_on_the_sign": "yes"}, "the polar phase's e33, in C/m²": {"r²SCAN+rVV10": 0.59, "r²SCAN": 0.53, "PBEsol": 0.53, "LDA": 0.61, "HSE06": 0.53, "methods_agree_on_the_sign": "yes"}, "the polar phase's d33 with its plane clamped, in pm/V": {"r²SCAN+rVV10": 1.51, "r²SCAN": 1.33, "PBEsol": 1.39, "LDA": 1.63, "HSE06": 1.27, "methods_agree_on_the_sign": "yes"}, "the tetragonal phase's mean static permittivity": {"r²SCAN+rVV10": -19.7, "r²SCAN": -29.4, "PBEsol": -20.0, "LDA": -9.6, "HSE06": -19.8, "methods_agree_on_the_sign": "yes"}, "the monoclinic phase's mean static permittivity": {"r²SCAN+rVV10": -0.5, "r²SCAN": -0.4, "PBEsol": -0.5, "LDA": -0.5, "HSE06": -0.4, "methods_agree_on_the_sign": "yes"}}, "r²SCAN+rVV10_structure_of_the_polar_phase": {"cell_A": [[10.45, 0.0, 0.0], [0.0, 10.088, 0.0], [0.0, 0.0, 10.159]], "fractional_positions": {"Zn": "0.9781 0.9636 0.0095; 0.7607 0.5159 0.7265", "Hf": "0.9836 0.9899 0.5064; 0.0159 0.7580 0.2513; 0.9832 0.4973 0.4992; 0.0256 0.2788 0.7408; 0.7316 0.7577 0.4943; 0.7373 0.2631 0.5119; 0.5140 0.7539 0.7482; 0.5157 0.7583 0.2492; 0.4925 0.4885 0.0015; 0.4854 0.4900 0.5003; 0.5235 0.2632 0.7534; 0.2628 0.9872 0.2541; 0.2308 0.7579 0.0024; 0.2325 0.7597 0.5037; 0.2515 0.2595 0.9867", "Zr": "0.0098 0.7576 0.7553; 0.9806 0.4864 0.9951; 0.0065 0.2607 0.2629; 0.7484 0.9826 0.7444; 0.7700 0.9907 0.2459; 0.7339 0.7533 0.9956; 0.7659 0.4931 0.2529; 0.7427 0.2564 0.0026; 0.4820 0.9910 0.0035; 0.4816 0.9913 0.5012; 0.5211 0.2568 0.2543; 0.2585 0.9901 0.7586; 0.2708 0.4998 0.7488; 0.2654 0.4919 0.2443; 0.2382 0.2558 0.4964", "O": "0.8608 0.8759 0.8705; 0.8780 0.8534 0.6231; 0.8673 0.8582 0.3759; 0.8776 0.8371 0.1283; 0.9310 0.5871 0.8236; 0.8167 0.5920 0.5480; 0.9366 0.5878 0.3161; 0.8134 0.5825 0.0650; 0.8974 0.3129 0.8871; 0.8869 0.3629 0.6253; 0.8662 0.3547 0.3801; 0.8849 0.3592 0.1323; 0.8305 0.1003 0.5969; 0.9324 0.0915 0.3357; 0.8538 0.0975 0.0813; 0.6034 0.8944 0.8720; 0.6279 0.8903 0.6204; 0.6139 0.8944 0.3723; 0.6344 0.8934 0.1214; 0.6834 0.6694 0.8137; 0.5644 0.6603 0.5657; 0.6832 0.6634 0.3151; 0.5660 0.6591 0.0709; 0.6192 0.3834 0.8852; 0.6330 0.3952 0.6293; 0.6190 0.3926 0.3807; 0.6363 0.3916 0.1304; 0.6874 0.1508 0.8309; 0.5758 0.1524 0.5829; 0.6862 0.1561 0.3322; 0.5784 0.1496 0.0823; 0.3607 0.8566 0.8771; 0.3787 0.8567 0.6277; 0.3656 0.8530 0.3766; 0.3824 0.8551 0.1265; 0.4374 0.5893 0.8226; 0.3196 0.5921 0.5689; 0.4342 0.5870 0.3156; 0.3162 0.5844 0.0658; 0.3732 0.3597 0.8705; 0.3873 0.3539 0.6237; 0.3662 0.3570 0.3717; 0.3907 0.3521 0.1205; 0.4193 0.1043 0.8342; 0.3174 0.0921 0.5783; 0.4282 0.0922 0.3263; 0.3053 0.0905 0.0762; 0.1087 0.8909 0.8835; 0.1291 0.8960 0.6304; 0.1160 0.8928 0.3812; 0.1348 0.8875 0.1329; 0.1847 0.6653 0.8197; 0.0676 0.6610 0.5741; 0.1854 0.6574 0.3250; 0.0726 0.6452 0.0785; 0.1306 0.4032 0.8692; 0.1373 0.3976 0.6201; 0.1145 0.3949 0.3716; 0.1321 0.3516 0.1166; 0.1537 0.1501 0.8406; 0.0724 0.1580 0.5776; 0.1767 0.1549 0.3199"}}, "run_times": ["one phase's search with PET-MAD, and its r²SCAN+rVV10 relaxations in our DFT code, 6 runs (94 atoms): 819 to 4,704 s each on 8 vCPUs (AMD EPYC).", "r²SCAN+rVV10 relaxations and responses to fields and strains, for 3 phases, in our DFT code (94 atoms): 3,850 s on 16 vCPUs (AMD EPYC).", "the phases relaxed again in r²SCAN, in our DFT code, with steps from PET-MAD (94 atoms): 213 s on 8 vCPUs (AMD EPYC).", "r²SCAN relaxations and responses to fields and strains, for 3 phases, in our DFT code (94 atoms): 2,343 s on 16 vCPUs (AMD EPYC).", "the phases relaxed again in PBEsol, in our DFT code, with steps from PET-MAD (94 atoms): 172 s on 8 vCPUs (AMD EPYC).", "PBEsol relaxations and responses to fields and strains, for 3 phases, in our DFT code (94 atoms): 1,449 s on 16 vCPUs (AMD EPYC).", "the phases relaxed again in LDA, in our DFT code, with steps from PET-MAD (94 atoms): 148 s on 8 vCPUs (AMD EPYC).", "LDA relaxations and responses to fields and strains, for 3 phases, in our DFT code (94 atoms): 1,545 s on 16 vCPUs (AMD EPYC).", "HSE06 relaxations and responses to fields and strains, for 3 phases, in our DFT code (94 atoms): 453 s on one H200."]}